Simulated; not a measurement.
{"formula": "ScF3", "space_group": "Pm-3m", "property": "the elastic constants, and the bulk, shear and Young's moduli", "method": {"name": "small strains, starting from the crystal as relaxed in PBEsol", "program": "our DFT code", "run_in": "PBEsol", "as_run": ["Our DFT code strained the relaxed crystal, in PBEsol."], "in_general": "The cell is strained slightly along each independent direction, its atoms are relaxed, and the elastic constants are read from the stresses, in the ground state's own method and magnetic order. The moduli are Hill's means for a dense polycrystal at 0 K. They say how a perfect crystal gives at first, and nothing of when it yields or breaks. Our DFT code, VASP or ABINIT gives the forces and stresses, and our own scripts fit the constants to them. Outside our DFT code they also relax the atoms, and they correct VASP's stress for its cutoff."}, "notes": ["Our DFT code strained the relaxed crystal, in PBEsol."], "caution": "Some of these results are doubtful; see the notes after them.", "values": {"bulk_modulus_in_GPa": 97, "shear_modulus_in_GPa": 43, "Young's_modulus_in_GPa": 112}, "structure": {"cell": {"a": 4.021}, "sites": [["Sc", "1a", 0, 0, 0], ["F", "3d", 0.5, 0, 0]], "relaxed_in": "PBEsol", "starting_structure": "a measured one from the Crystallography Open Database"}, "notes_on_the_results": {"notes": ["Elastic constants in GPa (atoms relaxed under strains of about 1%): C₁₁ = 253, C₁₂ = 18.3, C₄₄ = 18.4.", "A polycrystal, by Hill's mean: bulk modulus 96.5 GPa, shear modulus 42.9 GPa, Young's modulus 112 GPa, Poisson's ratio 0.31. The crystal is so anisotropic that the mean is only a rough guide, since Reuss's and Voigt's bounds put the shear modulus between 27.8 and 58.0 GPa."]}, "run_times": {"this_calculation": ["Our DFT code, PBEsol relaxation in a fixed cell for the elastic constants, 2 runs (4 atoms, 7×7×7 k-mesh, 1 step): 2 s each on 4 vCPUs (Intel Xeon)."]}}